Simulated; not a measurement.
{"formula": "ScMgZrZn", "space_group": "F-43m", "property": "relaxed structure and formation energy", "method": {"name": "r²SCAN", "program": "dft", "known_error": "On alloys and other crystals with few anions or none in our tests, it missed measured formation enthalpies by 0.05 eV per atom and volumes by 1.5% on average. Its competing phases and elements may have used any of our builds. Put on one zero, their energies agreed within 0.13 meV per atom in nine of ten, but about one magnetic run in fifty ended in another state."}, "notes": ["A learned potential took the relaxation's first steps, and DFT finished it. No distortion of lower symmetry was looked for, except any that an order of spins or orbitals brings, so the crystal may be unstable against one.", "The hull is built from a list of measured and predicted phases of these elements, in the same method. Most of those were relaxed by a learned potential and then loosely by DFT, which in a few left the potential's cell as it was.", "In our tests the cohesive energies of 22 transition metals missed by 0.4 eV per atom on average, and a compound carries its elements' errors in proportion.", "The states at the Fermi level are averaged over about 0.1 eV.", "Our list of phases has no other structure of this formula, so none was compared."], "caution": "Some of these results are doubtful; see the notes after them.", "structure": {"cell": {"a": 6.848}, "sites": [["Sc", "4a", 0, 0, 0], ["Mg", "4c", 0.25, 0.25, 0.25], ["Zr", "4b", 0.5, 0.5, 0.5], ["Zn", "4d", 0.75, 0.75, 0.75]], "relaxed_in": "r²SCAN", "before_relaxation": {"source": "a calculated one from the Alexandria database", "space_group": "F-43m", "cell": {"a": 6.867}, "sites": [["Sc", "4a", 0, 0, 0], ["Mg", "4c", 0.25, 0.25, 0.25], ["Zr", "4b", 0.5, 0.5, 0.5], ["Zn", "4d", 0.75, 0.75, 0.75]]}}, "values": {"formation_energy_eV_per_atom": -0.112, "energy_above_hull_meV_per_atom": 103, "cohesive_energy_eV_per_atom": 3.34, "band_gap_eV": 0.0, "states_at_fermi_level_per_eV_per_atom": 0.57, "unenhanced_sommerfeld_coefficient_mJ_per_K2_per_mol_of_atoms": 1.35, "density_g_per_cm3": 4.67, "volume_Å3_per_atom": 20.07, "magnetic_order": "antiferromagnetic", "kind_of_order_is_decided_in_this_method": true, "net_moment_μB_per_formula_unit": 0.0, "dimensions_of_bonding": 3, "is_polar": false, "nearest_neighbours_Å": {"Mg–Zr": 2.97, "Sc–Mg": 2.97, "Sc–Zn": 2.97}, "neighbours": {"Sc": "4 Mg at 2.97 Å, 4 Zn at 2.97 Å and 6 Zr at 3.42 Å", "Mg": "4 Sc at 2.97 Å, 4 Zr at 2.97 Å and 6 Zn at 3.42 Å", "Zr": "4 Mg at 2.97 Å, 4 Zn at 2.97 Å and 6 Sc at 3.42 Å", "Zn": "4 Sc at 2.97 Å, 4 Zr at 2.97 Å and 6 Mg at 3.42 Å"}, "lowest_mixture_of_other_formulas": [{"formula": "MgZr", "space_group": "P4/nmm", "share_of_atoms": 0.5, "formation_energy_eV_per_atom": -0.023, "structure_is_from": "OQMD"}, {"formula": "ScZn", "space_group": "Pm-3m", "share_of_atoms": 0.5, "formation_energy_eV_per_atom": -0.407, "structure_is_from": "the Materials Project"}], "energy_above_that_mixture_meV_per_atom": 103}, "notes_on_the_results": {"notes": ["The formation energy is relative to hcp Sc (ferromagnetic in r²SCAN, unlike the real metal; the moments lower that metal by about 40 meV per Sc atom), hcp Mg, ω-Zr (lower in r²SCAN than its usual form) and hcp Zn.", "Only some starts reach its moments, and DFT often gives such a metal moments that the real one lacks, so this one's may not be real."]}, "run_times": {"relaxation_and_ground_state": ["The learned potential PET-MAD, first guess at the structure, which DFT may not use (4 atoms): 8 s on 4 vCPUs (AMD EPYC).", "r²SCAN single point, 9 runs: from 6 s (4 atoms, 8×8×8 k-mesh, light settings) to 38 s (8 atoms, 256 k-points, spin-polarised, light settings) on 4 vCPUs (Intel Xeon), summing to 2.1 min.", "r²SCAN single point (8 atoms, 1,372 k-points, spin-polarised): 39 s on 16 vCPUs (Intel Xeon).", "r²SCAN relaxation, 5 runs (4 atoms): from 16 s (14×14×14 k-mesh, 2 steps) to 23 s (8×8×8 k-mesh, spin-polarised, 5 steps) on 4 vCPUs (Intel Xeon), summing to 98 s.", "r²SCAN relaxation (4 atoms, 14×14×14 k-mesh, spin-polarised, 4 steps): 24 s on 16 vCPUs (Intel Xeon).", "r²SCAN single point with band energies (8 atoms, 1,372 k-points, bands at 149 k-points, spin-polarised): 30 s on 16 vCPUs (Intel Xeon).", "Together these used 40 vCPU-minutes."]}}